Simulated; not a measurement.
{"formula": "K3NaZn2Ge2", "space_group": "Pm", "property": "orbital make-up of the electronic states", "method": {"name": "r²SCAN, with Löwdin's projections of the states", "program": "our DFT code", "known_error": "In our tests on 61 crystals, our DFT code and VASP agreed within 0.05 eV on a centre and 1 point on a share nine times in ten, but another choice of orbitals often changes a share by 10 to 60% of itself, and typically moves a centre by 0.1 eV, or by 0.3 for an early metal's d and 0.7 for a metal's p."}, "notes": ["Our DFT code projects the states on free atoms' orbitals, made orthogonal by Löwdin's method, and our own script averages over energy, so counts and shares are approximate.", "A shell's centre is the mean energy of the middle 80% of its filled states, over all its element's atoms, and its marks are the means around their 10% and 90% points. Its count includes its share of the bonds, so a formally empty shell has one too.", "In our tests against measurement (in arXiv:1505.05245 and arXiv:2007.11150), r²SCAN put the d states of Zn and Cd 1.6 to 3.2 eV too high.", "Energies are from the valence-band top, and states are counted down to −17 eV. A shell may have gaps between its marks, so its centre is a mean and needn't be a level. Weight in a distant band can pull a mark far out, and the centre too.", "The shares of the highest filled and the lowest empty state are means over any states that are degenerate with them. Those within 0.3 eV can differ, since a flatter band nearby can outweigh that state."], "caution": "Some of these results are doubtful; see the notes after them.", "structure": {"cell": {"a": 6.306, "b": 5.859, "c": 6.537, "beta": 105.01}, "sites": [["K", "1a", 0, 0, 0], ["K", "1a", 0.3571, 0, 0.678], ["K", "1b", 0.0809, 0.5, 0.3782], ["Na", "1b", 0.7177, 0.5, 0.6977], ["Zn", "2c", 0.5474, 0.247, 0.2037], ["Ge", "1a", 0.7889, 0, 0.4517], ["Ge", "1b", 0.332, 0.5, 0.9422]], "relaxed_in": "r²SCAN", "starting_structure": "a calculated one from the Open Quantum Materials Database"}, "values": {"filled_shells": {"K 3p": {"electrons_per_atom": 6.0, "centre_eV": -15.21, "lower_mark_eV": -15.4, "upper_mark_eV": -15.0}, "Zn 3d": {"electrons_per_atom": 10.0, "centre_eV": -7.19, "lower_mark_eV": -7.5, "upper_mark_eV": -6.9}, "Ge 4s": {"electrons_per_atom": 1.7, "centre_eV": -7.65, "lower_mark_eV": -9.1, "upper_mark_eV": -3.5}, "Ge 4p": {"electrons_per_atom": 4.1, "centre_eV": -1.39, "lower_mark_eV": -3.7, "upper_mark_eV": -0.4}}, "shares_within_0.3_eV_of_the_valence_band_top_percent": {"Ge 4p": 84, "Zn 3d": 1, "the rest": 15}, "shares_within_0.3_eV_of_the_conduction_band_bottom_percent": {"Ge 4p": 19, "Ge 4s": 1, "the rest": 80}, "shares_of_the_highest_filled_state_percent": {"Ge 4p": 88, "Zn 3d": 1, "the rest": 11}, "shares_of_the_lowest_empty_state_percent": {"Ge 4p": 19, "Ge 4s": 2, "the rest": 79}}, "ground_state": {"method": "r²SCAN", "program": "our DFT code", "energy_above_hull_meV_per_atom": 15, "magnetic_order": "none"}, "notes_on_the_results": {"notes": ["The highest energy at which K 3p holds most of the states is −14.93 eV, and the next band begins 5.55 eV above that.", "The rest of the states lies in shells that aren't named, such as most elements' outer s, or in no orbital, as between the atoms. At the conduction-band bottom it is so large that the named shells are a poor description. Most metals' empty p shells aren't projected on, so their neighbours' counts and shares take in part of that weight.", "The remaining notes are on the crystal's structure and ground state.", "In r²SCAN, a gap as narrow as this crystal's is often half the real one, or less."]}, "run_times": {"this_property": ["Our DFT code, r²SCAN single point with density of states (8 atoms, 5×5×5 k-mesh, 810-point k-mesh for the density of states): 58 s on 16 vCPUs (Intel Xeon)."]}}